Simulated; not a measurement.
{"formula": "Sr4PbPt4O11", "space_group": "P-1", "property": "orbital make-up of the electronic states", "method": {"name": "r²SCAN, with Löwdin's projections of the states", "program": "our DFT code", "known_error": "In our tests on 61 crystals, our DFT code and VASP agreed within 0.05 eV on a centre and 1 point on a share nine times in ten, but another choice of orbitals often changes a share by 10 to 60% of itself, and typically moves a centre by 0.1 eV, or by 0.3 for an early metal's d and 0.7 for a metal's p."}, "notes": ["Our DFT code projects the states on free atoms' orbitals, made orthogonal by Löwdin's method, and our own script averages over energy, so counts and shares are approximate.", "A shell's centre is the mean energy of the middle 80% of its filled states, over all its element's atoms, and its marks are the means around their 10% and 90% points. Its count includes its share of the bonds, so a formally empty shell has one too.", "What a shell has below the lowest energy that is counted, as in the 2s bands of N, O and F, is left out, so its count can be short.", "Energies are from the valence-band top, and states are counted down to −12 eV, or −17 for Pb 6s. A shell may have gaps between its marks, so its centre is a mean and needn't be a level. Weight in a distant band can pull a mark far out, and the centre too.", "The shares of the highest filled and the lowest empty state are means over any states that are degenerate with them. Those within 0.3 eV can differ, since a flatter band nearby can outweigh that state.", "The rest of the states lies in shells that aren't named, such as most elements' outer s, or in no orbital, as between the atoms. Most metals' empty p shells aren't projected on, so their neighbours' counts and shares take in part of that weight.", "The empty d shell of Sr is projected on for the shares, and not for the counts.", "The d shell of Sr is wide enough to take in part of the neighbours' states, so its weight in the filled states can be too high.", "These states are calculated without spin–orbit coupling, which would split Pb 6p and Pt 5d."], "caution": "The crystal's structure or ground state is in some doubt; see the notes after the results.", "structure": {"cell": {"a": 5.691, "b": 9.992, "c": 10.098, "alpha": 89.53, "beta": 89.72, "gamma": 89.87}, "sites": [["Sr", "2i", 0.2494, 0.0338, 0.1268], ["Sr", "2i", 0.2504, 0.3753, 0.0473], ["Sr", "2i", 0.2512, 0.1151, 0.4835], ["Sr", "2i", 0.2511, 0.4659, 0.3944], ["Pb", "2i", 0.2161, 0.7548, 0.7285], ["Pt", "2i", 0.2486, 0.7932, 0.3539], ["Pt", "2i", 0.2499, 0.7022, 0.1071], ["Pt", "2i", 0.251, 0.128, 0.8163], ["Pt", "2i", 0.2505, 0.3766, 0.7228], ["O", "2i", 0, 0.9312, 0.3098], ["O", "2i", 0.001, 0.167, 0.9551], ["O", "2i", 0.0055, 0.5614, 0.1495], ["O", "2i", 0.0122, 0.3298, 0.5854], ["O", "2i", 0.1748, 0.2478, 0.2649], ["O", "2i", 0.2465, 0.8668, 0.5356], ["O", "2i", 0.2513, 0.5548, 0.6338], ["O", "2i", 0.488, 0.3281, 0.584], ["O", "2i", 0.4917, 0.5602, 0.1523], ["O", "2i", 0.4952, 0.9325, 0.31], ["O", "2i", 0.4971, 0.168, 0.9556]], "relaxed_in": "r²SCAN", "starting_structure": "a calculated one from the Materials Project"}, "values": {"filled_shells": {"Pb 6s": {"electrons_per_atom": 1.7, "centre_eV": -6.49, "lower_mark_eV": -7.9, "upper_mark_eV": -1.2}, "Pb 6p": {"electrons_per_atom": 1.2, "centre_eV": -2.75, "lower_mark_eV": -5.6, "upper_mark_eV": -0.8}, "Pt 5d": {"electrons_per_atom": 8.0, "centre_eV": -3.35, "lower_mark_eV": -6.3, "upper_mark_eV": -0.5}, "O 2p": {"electrons_per_atom": 5.0, "centre_eV": -3.27, "lower_mark_eV": -6.3, "upper_mark_eV": -0.8}}, "shares_within_0.3_eV_of_the_valence_band_top_percent": {"Pt 5d": 50, "O 2p": 44, "Sr 4d": 2, "the rest": 4}, "shares_within_0.3_eV_of_the_conduction_band_bottom_percent": {"Pt 5d": 40, "O 2p": 26, "Sr 4d": 16, "Pb 6p": 5, "the rest": 12}, "shares_of_the_highest_filled_state_percent": {"Pt 5d": 53, "O 2p": 40, "Sr 4d": 1, "the rest": 5}, "shares_of_the_lowest_empty_state_percent": {"Pt 5d": 40, "O 2p": 24, "Sr 4d": 18, "Pb 6p": 5, "the rest": 12}}, "ground_state": {"method": "r²SCAN", "program": "our DFT code", "energy_above_hull_meV_per_atom": 0, "magnetic_order": "none"}, "notes_on_the_results": {"notes": ["The remaining notes are on the crystal's structure and ground state.", "The ground state's band edges weren't searched for again with spin–orbit coupling, so its gap with that may be too wide.", "In our tests on compounds of Rh, Ir, Pd, Pt or Au with oxygen or a halogen, so narrow a gap in r²SCAN was typically 45 to 65% narrower than HSE06's, which may itself be too wide."]}, "run_times": {"this_property": ["Our DFT code, r²SCAN single point with density of states, 2 runs (40 atoms, 45 k-points, 360-point k-mesh for the density of states): 2.2 to 3.7 min each on 16 vCPUs (AMD EPYC).", "Of these, the runs added for the analysis of the shells (methods run: r²SCAN) used 35 vCPU-minutes.", "Of these, the runs added for the analysis of the band edges (methods run: r²SCAN) used 59 vCPU-minutes.", "A calculation may also rest on runs that weren't added for it."]}}